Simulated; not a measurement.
{"formula": "AgSn5As4", "space_group": "I4/mmm", "property": "Bader charges", "method": {"name": "r²SCAN, with Bader's analysis of the density", "program": "our DFT code", "known_error": "In our tests on over 100 crystals, our DFT code's and VASP's mean charges of an element differed by 0.01 e in the median, and by about 0.3 e at most, in perchlorates, where our DFT code's match a calculation with all the electrons."}, "notes": ["Sites are numbered by element in the order of the structure's list, and are given only where an element's atoms differ by 0.05 e or more.", "A Bader charge is not an oxidation state: in a salt it's usually smaller, and in an alloy it also counts how the atoms share the space.", "Our own script averages the atoms' charges, and gives any maximum of the density on a bond between two like atoms of a non-metal or metalloid to those atoms.", "Electrons between the atoms, as in an electride, count as an atom's unless the density has a maximum there.", "The values leave out spin–orbit coupling.", "The remaining notes are on the crystal's structure and ground state.", "r²SCAN puts grey tin, the reference for Sn, about 0.1 eV per atom too far below white tin, the metal (against the real difference in Mehl et al., arXiv:2010.07168). So a metal's formation energy can be about 0.1 eV too high for each Sn atom, as our fit to measured intermetallics also finds, with a wide scatter. That changes its energy above the hull only where elemental Sn is a competing phase."], "values": {"mean_charges_e": {"Ag": -0.31, "Sn": 0.65, "As": -0.74}, "charges_of_unlike_sites_e": {"Sn1": 0.45, "Sn2": 0.67, "Sn3": 0.74}, "mean_basin_volumes_Å3": {"Ag": 23.1, "Sn": 22.6, "As": 25.6}}, "structure": {"cell": {"a": 4.059, "c": 28.984}, "sites": [["Ag", "2a", 0, 0, 0], ["Sn", "2b", 0, 0, 0.5], ["Sn", "4e", 0, 0, 0.1022], ["Sn", "4e", 0, 0, 0.3009], ["As", "4e", 0, 0, 0.1992], ["As", "4e", 0, 0, 0.399]], "relaxed_in": "r²SCAN", "starting_structure": "a calculated one from the Alexandria database"}, "ground_state": {"method": "r²SCAN", "program": "our DFT code", "energy_above_hull_meV_per_atom": 77, "magnetic_order": "none"}, "run_times": {"this_property": ["Our DFT code, r²SCAN single point with Bader charges (10 atoms, 400 k-points): 30 s on 4 vCPUs (Intel Xeon)."]}}